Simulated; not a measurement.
{"formula": "Er3Al5O12", "space_group": "Ia-3d", "property": "sound speeds, the Debye temperature, and rough estimates of the thermal conductivity", "method": {"name": "Christoffel's equation for sound, starting from the crystal as relaxed in vdW-DF-cx", "program": "VASP 6.6.1", "run_in": "vdW-DF-cx", "by_quantity": ["Debye temperature, longitudinal speed of sound, transverse speed of sound: vdW-DF-cx, from the elastic constants"], "in_general": "The elastic constants, from strained cells in the ground state's own method, give the speeds and the Debye temperature. Cahill's model gives the conductivity of a glass, and Slack's formula a rough one for the crystal, with no scattering calculated and the anharmonicity guessed from Poisson's ratio. In our test on 51 measured crystals, with r²SCAN's elastic constants, Slack's was typically off by a factor of 2.6, either way. The ground state's own program gives the stresses. Our own scripts fit the elastic constants to them, and apply the published formulas.", "caveats": ["Our PAW files hold the 4f electrons of Er in the core, as those of a trivalent ion, so its 4f moments and levels are left out unless a method treats that shell by name."]}, "values": {"longitudinal_sound_speed_of_a_polycrystal_in_km/s": 7.18, "shear_sound_speed_of_a_polycrystal_in_km/s": 4.12, "Debye_mean_of_the_sound_speeds_in_km/s": 4.58, "highest_sound_speed_in_any_direction_in_km/s": 7.2, "lowest_sound_speed_in_any_direction_in_km/s": 4.09, "acoustic_impedance_of_a_polycrystal_in_MRayl": 46.3, "Debye_temperature_from_the_elastic_constants_in_K": 619, "least_lattice_thermal_conductivity_at_300_K_by_Cahill's_model_in_W/(m_K)": 1.38, "lattice_thermal_conductivity_at_300_K_by_Slack's_formula_in_W/(m_K)": 5.3}, "structure": {"cell": {"a": 11.956}, "sites": [["Er", "24c", 0.125, 0, 0.25], ["Al", "16a", 0, 0, 0], ["Al", "24d", 0.375, 0, 0.25], ["O", "96h", 0.0298, 0.0527, 0.6492]], "relaxed_in": "vdW-DF-cx", "starting_structure": "a measured one from the Crystallography Open Database"}, "notes_on_the_results": {"notes": ["Sound, from the elastic constants by VASP's vdW-DF-cx: in a polycrystal 7.18 km/s lengthwise and 4.12 in shear, from a bulk modulus of 186 GPa, a shear modulus of 109 GPa and a density of 6.44 g/cm³. Its acoustic impedance is 46.3 MRayl.", "The three waves' speeds in km/s are 7.16, 4.14 and 4.14 along a. Over all directions they range from 4.09 to 7.20.", "Debye temperature: 619 K, from a mean speed of 4.58 km/s, which is over the single crystal's directions and weights the slowest waves most.", "Cahill's model gives 1.38 W/(m K) at 300 K for the conductivity that its lattice would have as a glass, which is roughly the least that it could have.", "Slack's formula gives 5.3 W/(m K) at 300 K, for 80 atoms in the primitive cell and a Grüneisen parameter of 1.52, which is only guessed from Poisson's ratio, 0.25. No scattering of phonons was calculated."]}, "run_times": {"this_calculation": ["The learned potential PET-OMat, finite-difference Hessian to precondition DFT's relaxation, 2 runs (80 atoms): 28 to 29 s each on 4 vCPUs (AMD EPYC).", "VASP, vdW-DF-cx relaxation in a fixed cell for the elastic constants, 2 runs (80 atoms, 3×3×3 k-mesh, 3 steps): 19 to 24 min each on 32 vCPUs.", "Together these used 23 vCPU-hours."]}}